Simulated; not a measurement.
{"formula": "Sc2NbMn5B2", "space_group": "P4/mbm", "property": "relaxed structure and formation energy", "method": {"name": "r²SCAN", "program": "dft", "known_error": "On magnetic metals in our tests, it missed measured formation enthalpies by 0.08 eV per atom and volumes by 2% on average. Its competing phases and elements may have used any of our builds. Put on one zero, their energies agreed within 0.13 meV per atom in nine of ten, but about one magnetic run in fifty ended in another state."}, "notes": ["A learned potential took the relaxation's first steps, and DFT finished it. No distortion of lower symmetry was looked for, except any that an order of spins or orbitals brings, so the crystal may be unstable against one.", "The hull is built from a list of measured and predicted phases of these elements, in the same method. Most of those were relaxed by a learned potential and then loosely by DFT, which in a few left the potential's cell as it was.", "In our tests the cohesive energies of 22 transition metals missed by 0.4 eV per atom on average, and a compound carries its elements' errors in proportion.", "The states at the Fermi level are averaged over about 0.1 eV.", "A label such as Mn1 counts that element's sites, in the structure's order.", "Our list of phases has no other structure of this formula, so none was compared.", "r²SCAN can give a metal moments that are too large, or that the real one lacks, and can choose the wrong order."], "structure": {"cell": {"a": 9.193, "c": 3.123}, "sites": [["Sc", "4g", 0.1758, 0.6758, 0], ["Nb", "2a", 0, 0, 0], ["Mn", "2c", 0, 0.5, 0.5], ["Mn", "8j", 0.0687, 0.2241, 0.5], ["B", "4g", 0.3825, 0.8825, 0]], "relaxed_in": "r²SCAN", "before_relaxation": {"source": "a guess, made by putting other elements into a known structure and scaling its cell", "space_group": "P4/mbm", "cell": {"a": 8.994, "c": 3.131}, "sites": [["Sc", "4g", 0.1745, 0.6745, 0], ["Nb", "2a", 0, 0, 0], ["Mn", "2c", 0, 0.5, 0.5], ["Mn", "8j", 0.07, 0.2242, 0.5], ["B", "4g", 0.3814, 0.8814, 0]]}}, "values": {"formation_energy_eV_per_atom": -0.242, "energy_above_hull_meV_per_atom": 140, "cohesive_energy_eV_per_atom": 4.54, "band_gap_eV": 0.0, "states_at_fermi_level_per_eV_per_atom": 0.52, "unenhanced_sommerfeld_coefficient_mJ_per_K2_per_mol_of_atoms": 1.23, "density_g_per_cm3": 6.03, "volume_Å3_per_atom": 13.2, "magnetic_order": "ferrimagnetic", "kind_of_order_is_decided_in_this_method": true, "net_moment_μB_per_formula_unit": 9.94, "dimensions_of_bonding": 3, "is_polar": false, "nearest_neighbours_Å": {"Mn–B": 2.18, "Nb–Mn": 2.66, "Sc–B": 2.69}, "neighbours": {"Sc": "3 B (1 at 2.69 and 2 at 2.75 Å), 10 Mn (2 at 2.77, 4 at 2.86 and 4 at 2.89 Å), 2 Sc at 3.12 Å and 2 Nb at 3.39 Å", "Nb": "8 Mn at 2.66 Å, 2 Nb at 3.12 Å and 4 Sc at 3.39 Å", "Mn1": "4 B at 2.18 Å, 4 Mn at 2.61 Å and 4 Sc at 2.77 Å", "Mn2": "2 B at 2.18 Å (91° apart), 6 Mn (2 at 2.61 to 2.69 and 4 at 3.05 to 3.12 Å), 2 Nb at 2.66 Å and 4 Sc (2 at 2.86 and 2 at 2.89 Å)", "B": "6 Mn at 2.18 Å and 3 Sc (1 at 2.69 and 2 at 2.75 Å)"}, "lowest_mixture_of_other_formulas": [{"formula": "Sc6Mn23", "space_group": "Fm-3m", "share_of_atoms": 0.439, "formation_energy_eV_per_atom": -0.098, "structure_is_by_analogy": true}, {"formula": "ScMn2", "space_group": "Fd-3m", "share_of_atoms": 0.227, "formation_energy_eV_per_atom": -0.138, "structure_is_by_analogy": true}, {"formula": "ScNbB4", "space_group": "P6/mmm", "share_of_atoms": 0.2, "formation_energy_eV_per_atom": -0.97, "structure_is_from": "our own calculations"}, {"formula": "NbB", "space_group": "Cmcm", "share_of_atoms": 0.133, "formation_energy_eV_per_atom": -0.851, "structure_is_from": "the Materials Project"}], "energy_above_that_mixture_meV_per_atom": 140}, "notes_on_the_results": {"notes": ["The formation energy is relative to hcp Sc (ferromagnetic in r²SCAN, unlike the real metal; the moments lower that metal by about 40 meV per Sc atom), bcc Nb, antiferromagnetic δ-Mn (lower in r²SCAN than its usual form) and α-rhombohedral B."]}, "run_times": {"relaxation_and_ground_state": ["The learned potential PET-OMat, first guess at the structure, which DFT may not use (20 atoms): 9 s on 4 vCPUs (AMD EPYC).", "r²SCAN single point, 3 runs (20 atoms, spin-polarised): from 36 s (40 k-points) to 46 s (126 k-points, light settings) on 4 vCPUs (AMD EPYC), summing to 2.1 min.", "r²SCAN relaxation, 2 runs (spin-polarised, 7 steps): 74 s (20 atoms, 144 k-points) and 86 s (40 atoms, 72 k-points) on 16 vCPUs (Intel Xeon).", "r²SCAN single point, 9 runs (20 atoms, light settings): from 9 s (126 k-points) to 37 s (108 k-points, spin-polarised) on 4 vCPUs, summing to 3.4 min.", "r²SCAN single point, 57 runs (spin-polarised): from 6 s (20 atoms, 126 k-points, light settings) to 1.7 min (40 atoms, 180 k-points) on 16 vCPUs, summing to 27 min.", "r²SCAN single point with band energies (20 atoms, 324 k-points, bands at 114 k-points, spin-polarised): 29 s on 16 vCPUs (AMD EPYC).", "Together these used 8.4 vCPU-hours."]}}